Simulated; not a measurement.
{"formula": "C12H12Fe2O8S2", "space_group": "P-1", "property": "orbital make-up of the electronic states", "method": {"name": "r²SCAN+rVV10, with Löwdin's projections of the states", "program": "our DFT code", "known_error": "In our tests on 61 crystals, our DFT code and VASP agreed within 0.05 eV on a centre and 1 point on a share nine times in ten, but another choice of orbitals often changes a share by 10 to 60% of itself, and typically moves a centre by 0.1 eV, or by 0.3 for an early metal's d and 0.7 for a metal's p."}, "notes": ["Our DFT code projects the states on free atoms' orbitals, made orthogonal by Löwdin's method, and our own script averages over energy, so counts and shares are approximate.", "A shell's centre is the mean energy of the middle 80% of its filled states, over all its element's atoms, and its marks are the means around their 10% and 90% points. Its count includes its share of the bonds, so a formally empty shell has one too.", "Energies are from the valence-band top, and states are counted down to −12 eV. A shell may have gaps between its marks, so its centre is a mean and needn't be a level. Weight in a distant band can pull a mark far out, and the centre too.", "The shares of the highest filled and the lowest empty state are means over any states that are degenerate with them. Those within 0.3 eV can differ, since a flatter band nearby can outweigh that state.", "The rest of the states lies in shells that aren't named, such as most elements' outer s, or in no orbital, as between the atoms. Most metals' empty p shells aren't projected on, so their neighbours' counts and shares take in part of that weight.", "The remaining notes are on the crystal's structure and ground state.", "In a crystal of molecules, the gap in r²SCAN+rVV10 was typically 35 to 45% narrower than by G₀W₀ in our tests."], "caution": "Some of these results are doubtful; see the notes after them.", "values": {"filled_shells": {"Fe 3d": {"electrons_per_atom": 6.9, "centre_eV": -1.88, "lower_mark_eV": -5.9, "upper_mark_eV": -0.4}, "H 1s": {"electrons_per_atom": 0.7, "centre_eV": -5.43, "lower_mark_eV": -10.0, "upper_mark_eV": -1.6}, "C 2p": {"electrons_per_atom": 2.5, "centre_eV": -5.68, "lower_mark_eV": -8.3, "upper_mark_eV": -2.6}, "O 2p": {"electrons_per_atom": 4.4, "centre_eV": -5.69, "lower_mark_eV": -8.8, "upper_mark_eV": -1.4}, "S 3p": {"electrons_per_atom": 4.2, "centre_eV": -2.79, "lower_mark_eV": -6.4, "upper_mark_eV": -0.7}}, "shares_within_0.3_eV_of_the_valence_band_top_percent": {"Fe 3d": 46, "S 3p": 14, "C 2p": 13, "O 2p": 10, "H 1s": 2, "the rest": 15}, "shares_within_0.3_eV_of_the_conduction_band_bottom_percent": {"Fe 3d": 49, "S 3p": 15, "C 2p": 13, "O 2p": 6, "H 1s": 1, "the rest": 16}, "shares_of_the_highest_filled_state_percent": {"Fe 3d": 46, "S 3p": 15, "C 2p": 13, "O 2p": 10, "H 1s": 1, "the rest": 15}, "shares_of_the_lowest_empty_state_percent": {"Fe 3d": 49, "S 3p": 14, "C 2p": 14, "O 2p": 7, "H 1s": 1, "the rest": 16}}, "structure": {"cell": {"a": 8.101, "b": 9.331, "c": 11.064, "alpha": 89.94, "beta": 80.86, "gamma": 87.42}, "sites": [["Fe", "2i", 0.0601, 0.3325, 0.2611], ["Fe", "2i", 0.192, 0.1805, 0.0825], ["H", "2i", 0.0478, 0.8898, 0.2669], ["H", "2i", 0.0526, 0.0153, 0.3864], ["H", "2i", 0.1802, 0.1403, 0.5515], ["H", "2i", 0.2671, 0.9684, 0.5807], ["H", "2i", 0.3919, 0.414, 0.4168], ["H", "2i", 0.3999, 0.3528, 0.6223], ["H", "2i", 0.3853, 0.7069, 0.4029], ["H", "2i", 0.3879, 0.622, 0.6125], ["H", "2i", 0.4196, 0.8096, 0.7638], ["H", "2i", 0.4945, 0.3583, 0.1965], ["H", "2i", 0.4941, 0.1594, 0.7661], ["H", "2i", 0.5078, 0.0384, 0.6403], ["C", "2i", 0.0197, 0.6585, 0.5819], ["C", "2i", 0.0197, 0.0197, 0.6823], ["C", "2i", 0.0615, 0.231, 0.9745], ["C", "2i", 0.1013, 0.5763, 0.8018], ["C", "2i", 0.1853, 0.4833, 0.2437], ["C", "2i", 0.1922, 0.0615, 0.6237], ["C", "2i", 0.2785, 0.0143, 0.0217], ["C", "2i", 0.3522, 0.2882, 0.0115], ["C", "2i", 0.446, 0.1378, 0.6814], ["C", "2i", 0.4803, 0.272, 0.2631], ["C", "2i", 0.4869, 0.2604, 0.5942], ["C", "2i", 0.4901, 0.3296, 0.3894], ["O", "2i", 0.0262, 0.7332, 0.0926], ["O", "2i", 0.0737, 0.6562, 0.4792], ["O", "2i", 0.207, 0.5178, 0.8427], ["O", "2i", 0.2697, 0.5792, 0.2318], ["O", "2i", 0.2717, 0.1205, 0.7164], ["O", "2i", 0.3391, 0.9074, 0.9824], ["O", "2i", 0.457, 0.3576, 0.9657], ["O", "2i", 0.4728, 0.2157, 0.4736], ["S", "2i", 0.0444, 0.8754, 0.7918], ["S", "2i", 0.2851, 0.1815, 0.2633]], "relaxed_in": "r²SCAN+rVV10", "starting_structure": "a measured one from the Crystallography Open Database"}, "ground_state": {"method": "r²SCAN+rVV10", "program": "our DFT code", "energy_above_hull_meV_per_atom": 284, "magnetic_order": "none"}, "notes_on_the_results": {"notes": ["What a shell has below the lowest energy that is counted, as in the 2s bands of N, O and F, is left out, so its count can be short. That limit may run through a band here, so the marks and centres of H 1s may depend on it.", "The remaining notes are on the crystal's structure and ground state.", "Its volume ends 7% smaller than in the measured structure from which it began. The calculation leaves out thermal and zero-point expansion."]}, "run_times": {"this_property": ["Our DFT code, r²SCAN+rVV10 single point with density of states (72 atoms, 36 k-points, 210-point k-mesh for the density of states): 6.8 min on 16 vCPUs (Intel Xeon)."]}}